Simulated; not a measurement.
{"formula": "V2Os3Si2", "space_group": "R3m", "property": "optical response and colour of a metal", "method": {"name": "r²SCAN", "program": "dft", "known_error": "In our tests on 21 metals, its reflectance near 633 nm missed the measured one by 4 percentage points in the median, but by 19 to 28 in copper, TiN and AuAl₂, and in an earlier test by 38 in VN."}, "notes": ["The spectrum is that of independent particles, without local fields or spin–orbit coupling. The free electrons' damping isn't calculated, but taken as 0.1 eV. The transitions between bands are smeared by 0.1 eV, and their lifetimes, which would smooth peaks and dips, are left out.", "A reflectance is a flat surface's at normal incidence, and the colour is that of its mirror reflection in daylight. They and ε are means over polarisations. The film is free-standing and has that mean ε, and the sunlight is AM1.5G. The sphere is far smaller than the wavelength, and a value for a range is a mean over photon energy."], "caution": "Some of these results are doubtful; see the notes after them.", "values": {"unscreened_plasma_energy_of_free_electrons_eV": null, "polarisation_of_plasmon_and_onset": "none, as they are those of the mean ε", "lowest_plasmon_eV": null, "interband_onset_eV": 0.61, "reflectance_percent": {"450 nm": 58, "550 nm": 57, "633 nm": 55, "650 nm": 55}, "permittivity_at_633_nm": {"ε1": 28, "ε2": 27}, "interband_ε2": {"0.5 eV": 0.29, "0.75 eV": 2.2, "1 eV": 4.5, "1.25 eV": 19, "1.5 eV": 24, "2 eV": 27, "3 eV": 28, "5 eV": 14}, "colour_CIELAB": {"L*": 80, "a*": -2, "b*": -1, "C*": 2}, "sunlight_absorbed_by_an_opaque_piece_percent": 45, "daylight_through_a_10_nm_film_percent": 12, "width_of_hyperbolic_range_eV": 0.0, "absorption_of_a_small_sphere_in_water_um2_per_um3": {"400 to 700 nm": 5.9, "700 to 1350 nm": 1.4}, "mean_interband_ε2_from_800_to_2500_nm": 10}, "structure": {"cell": {"a": 4.128, "c": 20.169}, "sites": [["V", "3a", 0, 0, 0], ["V", "3a", 0, 0, 0.4879], ["Os", "3a", 0, 0, 0.1195], ["Os", "3a", 0, 0, 0.6181], ["Os", "3a", 0, 0, 0.8693], ["Si", "3a", 0, 0, 0.2524], ["Si", "3a", 0, 0, 0.7391]], "relaxed_in": "r²SCAN", "starting_structure": "a calculated one from the Open Quantum Materials Database"}, "ground_state": {"method": "r²SCAN", "program": "dft", "energy_above_hull_meV_per_atom": 10, "magnetic_order": "none"}, "notes_on_the_results": {"notes": ["In this method it is a semimetal, whose few free carriers depend on how the Fermi level is smeared. Their plasma energy comes out about 0.6 eV (0.7 across c and 0.5 along c), which is too rough to count as a value, and the plasmon gets none either.", "Up to 8 eV, the mean ε₂ of the transitions between bands has a local peak of 35 at 2.5 eV. It first reaches 1 at 0.61 eV.", "At 633 nm, depending on the polarisation, it reflects 56% across c and 52% along c, a contrast of 5 points by the unrounded values.", "The absorption of a small sphere of it in water has no strong, clear peak between 0.5 and 5 eV, but rises to 37 μm² per μm³ by 5 eV. The sphere's plasmon needs ε₁ near −3.5 and a small ε₂.", "From 3.54 eV to 3.95 eV, ε₁ is negative for one polarisation and positive for another, and that is the widest of several such stretches. But to count as hyperbolic it has to be larger in size than ε₂ in both, and no such range is 0.05 eV wide. Within that stretch it comes nearest at 3.90 eV, where ε is 1.0 + 23i across c and −1.0 + 21i along c.", "The remaining notes are on the crystal's structure and ground state.", "The ground state's bands, in r²SCAN, touch or overlap only slightly, and that functional can close a real gap."]}, "run_times": {"this_property": ["r²SCAN single point with independent-particle optics (7 atoms, 784 k-points, 99 bands, k·p interpolation between the k-points): 2.4 min on 4 vCPUs (Intel Xeon)."]}}